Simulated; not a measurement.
{"material": "amorphous SiO₂/largely crystalline HfO₂ with an oxide layer of 50% Tc and 50% Y, at 3.6×10¹⁴ cations/cm²", "family": "thinner and thicker dipole layers between amorphous silica and largely crystalline hafnia", "design": {"dopant": "Tc", "codopant": "Y", "share": 50, "cations": 4}, "added_cations_1e14_per_cm2": {"Tc": 1.81, "Y": 1.81}, "method": "Learned potentials made this structure. NEP89 quenched the two films, and PET-MAD relaxed them, and then, with every mass set to 25 u, melted the middle of the stack at 5000 K, held it at 3200 K for 4.5 ps, cooled it to 1400 K in 9 ps and then to 100 K, and relaxed it. r²SCAN at 500 eV (PAW, Γ point, dipole correction) then relaxed it for up to 12 steps, towards 0.12 eV/Å. Atoms tagged 0 stayed where the potentials put them, and those tagged 2 moved as one body. The undoped stacks' and crystalline oxides' values were calculated beforehand in the DFT code, with the same PAW files. A threshold shift is the vacuum step of a blank, which is the same stack with a layer of HfO₂, less this stack's. In trials with Tc alone, at eight cations a cell, no chain of bonds joined the silica to the hafnia in 8 of 11 cells. The shift of such a cell is that of two separate faces with the oxide between them, and not of a bonded gate stack. The blank's layer has as many cations as this one. What HSE06 adds to the blank is taken from a blank with eight. No cell was tested for whether bonds still join the silica to the hafnia.", "check_against_measurements": "At this dose the method failed its check. With La, Al and Y, mean shifts from the blank were 0.165 V off, where predicting no shift gives 0.166, though the three came out in the measured order. From the stack with no layer, which wasn't the check's zero, they were 0.05 V off. The measured values were interpolated or scaled from other doses, and the other elements and quantities are unchecked at this one. No measured shift was compared for Tc. Measured with Y alone, in other stacks: −0.14 V for 0.1 nm of its oxide, and −0.22 V for 0.7 nm (Zheng et al., IEEE Transactions on Electron Devices, 2022).", "limits": "There is no silicon channel, gate metal or fixed charge, and the layer was put at the interface by hand. The potentials have no explicit long-range electrostatics. PET-MAD's energies favour large dipoles more than r²SCAN's do, so it probably exaggerates differences between layers. The slab's free faces can set its gap. The melt's height is fixed by an assumed volume for each oxide, which the added thickness mostly repeats.", "note": "This is one small glass. Its step scatters from glass to glass by 0.6 to 1.2 V, depending on the layer, so only the mean of many is a prediction. A state's shares are as the DFT code divides it among the atoms, and another division would give other shares.", "zero_of_the_shifts": "The blank only adds HfO₂ to HfO₂, which should shift nothing, yet its vacuum step lies 0.21 ± 0.05 V from that of the stack with no layer, for an unknown cause. So the zero of these shifts is unsure by about that much, and those from the blank were mostly more negative than the measured ones.", "threshold_shift_of_all_cells_V": {"mean": -0.266, "standard_error": 0.083, "cells": 114, "mean_from_the_stack_with_no_layer": -0.044}, "r2SCAN": {"vacuum_step_hafnia_less_silica_eV": -1.124, "slab_gap_eV": 2.089, "highest_filled_state_shares": {"O": 0.96, "Si": 0.0, "Hf": 0.04, "Y": 0.0, "Tc": 0.0}, "lowest_empty_state_shares": {"O": 0.5, "Si": 0.0, "Hf": 0.02, "Y": 0.01, "Tc": 0.47}, "threshold_shift_V": -0.741, "largest_force_left_eV_per_angstrom": 0.116, "dopants": {"Tc": {"effective_coordination_number": 3.96, "oxygen_bond_angstrom": 1.71, "share_of_its_oxygens_on_Si": 0.0, "share_of_its_oxygens_on_Hf": 0.38}, "Y": {"effective_coordination_number": 5.86, "oxygen_bond_angstrom": 2.307, "share_of_its_oxygens_on_Si": 0.38, "share_of_its_oxygens_on_Hf": 0.69}}, "Si_O_Si_bridges": 45, "oxygens_on_one_Si": 6, "O_O_bonds": 0}, "structure_from_the_learned_potentials": {"cell_angstrom": [10.5, 10.5, 28.0], "elements": "O Si O O Si Si O O O O O Si O Si O Si O O Si O O O O Si Si O Si O Si O Si O O O Si Si O O Si O O O Si O Si O Si Si Si O O O Si Si O O O Si O O O O O O O Si O O O O O O O O O Hf Hf O O O O O O O O Hf O O O O O O O Hf O O O O O O Hf Hf O O O O Hf O Hf Hf O O O Hf Hf O O O O Hf O O O Hf O Hf O O O Hf Hf Hf O Hf O Hf O Hf Hf Hf Hf O O Hf O O O O O Y O O O O O Tc Tc Y", "tags": "10000011001001100010110110111100101010111001000100110000111000100000101021221112222212211222121221111221111112211112122111212222222222111122111111111111111111", "positions_angstrom": [[8.309, 9.508, 9.447], [5.124, 1.172, 6.05], [5.323, 3.706, 8.388], [8.865, 1.651, 5.753], [7.66, 2.62, 6.272], [10.136, 1.412, 6.723], [8.359, 3.03, 13.428], [3.964, 0.404, 10.272], [8.237, 4.099, 6.019], [4.528, 6.225, 8.394], [10.204, 9.196, 11.475], [8.641, 9.618, 7.88], [7.549, 8.554, 5.028], [1.678, 1.898, 12.689], [2.714, 2.824, 11.768], [0.167, 6.698, 8.414], [8.772, 8.165, 7.178], [3.753, 8.69, 8.855], [3.028, 10.052, 9.236], [9.89, 0.076, 7.601], [0.962, 3.559, 9.884], [5.272, 1.339, 12.579], [0.75, 8.021, 7.618], [9.699, 7.687, 11.314], [0.693, 10.31, 10.904], [2.434, 0.303, 7.914], [7.196, 8.796, 10.409], [8.069, 7.8, 11.357], [2.154, 4.061, 10.836], [3.335, 4.49, 9.84], [5.025, 7.752, 8.439], [9.002, 6.321, 5.21], [6.132, 1.786, 10.106], [10.246, 2.674, 7.752], [9.143, 2.34, 12.136], [6.013, 2.256, 8.585], [0.235, 2.614, 12.535], [3.163, 4.462, 6.991], [10.282, 2.543, 9.479], [1.671, 5.173, 11.942], [6.279, 9.868, 11.213], [3.552, 1.296, 5.67], [1.809, 5.321, 6.688], [1.491, 0.388, 12.184], [9.44, 5.14, 6.238], [1.423, 5.681, 8.241], [2.34, 0.419, 6.304], [0.834, 5.759, 13.207], [8.935, 7.883, 5.569], [7.305, 10.165, 7.155], [1.75, 9.498, 10.026], [8.61, 0.84, 12.287], [4.047, 4.688, 8.383], [1.264, 8.144, 6.069], [5.156, 1.198, 7.688], [0.493, 4.634, 5.968], [6.208, 7.889, 9.519], [5.356, 0.73, 11.078], [9.06, 2.901, 10.551], [9.471, 5.82, 7.715], [0.996, 1.225, 5.898], [10.416, 8.448, 5.165], [10.367, 4.83, 14.167], [2.024, 6.709, 5.822], [6.22, 2.295, 5.56], [6.49, 9.203, 6.107], [7.465, 2.416, 7.876], [5.609, 8.139, 6.963], [10.244, 7.031, 9.929], [2.268, 9.375, 5.781], [0.166, 1.032, 9.971], [5.518, 10.246, 5.372], [4.383, 5.122, 22.922], [5.984, 3.36, 17.542], [6.868, 10.371, 21.154], [8.343, 3.372, 22.541], [9.874, 6.669, 18.672], [2.92, 1.788, 18.743], [5.462, 1.907, 15.258], [1.618, 3.368, 21.155], [4.385, 8.62, 22.918], [6.865, 3.373, 21.158], [9.59, 3.38, 20.954], [4.386, 1.621, 22.919], [3.09, 8.755, 18.91], [5.753, 5.122, 21.448], [4.343, 10.374, 20.961], [10.417, 1.233, 14.772], [10.493, 8.578, 19.307], [1.618, 6.868, 21.157], [1.943, 1.616, 22.969], [9.638, 1.624, 22.907], [7.077, 9.977, 15.673], [0.504, 5.119, 21.44], [0.41, 6.288, 16.923], [7.197, 8.623, 22.97], [1.942, 5.116, 22.97], [4.858, 7.028, 13.681], [0.508, 5.021, 19.308], [7.863, 0.091, 18.228], [4.221, 2.811, 14.024], [0.507, 8.618, 21.438], [4.339, 6.874, 20.963], [5.292, 5.213, 19.206], [8.242, 5.578, 18.832], [3.365, 4.27, 15.023], [6.465, 1.422, 17.032], [2.49, 1.864, 14.061], [6.845, 5.243, 17.559], [0.508, 1.618, 21.437], [7.198, 1.621, 22.968], [0.222, 1.56, 19.281], [5.695, 8.733, 19.291], [6.907, 8.924, 17.35], [4.401, 3.311, 18.858], [1.943, 8.62, 22.969], [8.07, 2.005, 15.972], [6.867, 6.871, 21.159], [1.62, 10.369, 21.152], [2.264, 5.515, 16.164], [5.45, 4.335, 13.026], [6.007, 7.088, 17.4], [9.636, 5.124, 22.914], [1.132, 3.248, 18.489], [9.638, 8.62, 22.91], [8.344, 6.87, 22.542], [4.338, 3.377, 20.964], [9.59, 6.872, 20.953], [7.196, 5.121, 22.972], [3.088, 3.367, 22.548], [8.344, 10.37, 22.539], [5.755, 1.621, 21.447], [9.594, 10.372, 20.953], [3.09, 10.368, 22.545], [8.66, 7.839, 17.253], [9.366, 3.381, 15.295], [5.51, 1.577, 19.268], [4.364, 7.215, 18.748], [3.09, 6.868, 22.548], [5.756, 8.622, 21.447], [3.992, 10.491, 18.914], [0.359, 3.314, 16.72], [2.823, 4.213, 17.901], [9.724, 10.373, 18.87], [9.992, 8.94, 14.736], [8.372, 4.91, 16.123], [1.636, 6.506, 14.398], [3.401, 6.721, 17.072], [10.216, 6.816, 12.589], [9.506, 6.76, 15.322], [0.285, 10.283, 17.108], [5.778, 5.261, 15.611], [5.164, 10.35, 17.31], [2.073, 9.909, 15.066], [7.52, 6.328, 13.82], [5.902, 5.752, 13.981], [0.468, 10.22, 15.373], [7.198, 0.937, 13.955]]}, "structure_after_r2SCAN": {"cell_angstrom": [10.5, 10.5, 28.0], "elements": "O Si O O Si Si O O O O O Si O Si O Si O O Si O O O O Si Si O Si O Si O Si O O O Si Si O O Si O O O Si O Si O Si Si Si O O O Si Si O O O Si O O O O O O O Si O O O O O O O O O Hf Hf O O O O O O O O Hf O O O O O O O Hf O O O O O O Hf Hf O O O O Hf O Hf Hf O O O Hf Hf O O O O Hf O O O Hf O Hf O O O Hf Hf Hf O Hf O Hf O Hf Hf Hf Hf O O Hf O O O O O Y O O O O O Tc Tc Y", "tags": "10000011001001100010110110111100101010111001000100110000111000100000101021221112222212211222121221111221111112211112122111212222222222111122111111111111111111", "positions_angstrom": [[8.292, 9.537, 9.443], [5.124, 1.172, 6.05], [5.323, 3.706, 8.388], [8.865, 1.651, 5.753], [7.66, 2.62, 6.272], [10.136, 1.412, 6.723], [8.309, 3.179, 13.212], [3.908, 0.429, 10.228], [8.237, 4.099, 6.019], [4.528, 6.225, 8.394], [10.183, 9.231, 11.474], [8.641, 9.618, 7.88], [7.549, 8.554, 5.028], [1.605, 1.95, 12.672], [2.707, 2.907, 11.831], [0.167, 6.698, 8.414], [8.772, 8.165, 7.178], [3.753, 8.69, 8.855], [2.996, 10.033, 9.223], [9.89, 0.076, 7.601], [1.062, 3.448, 9.807], [5.16, 1.36, 12.493], [0.75, 8.021, 7.618], [9.649, 7.741, 11.266], [0.654, 10.337, 10.858], [2.434, 0.303, 7.914], [7.162, 8.837, 10.389], [8.032, 7.856, 11.336], [2.16, 4.066, 10.787], [3.373, 4.484, 9.841], [5.025, 7.752, 8.439], [9.002, 6.321, 5.21], [6.127, 1.776, 10.093], [10.246, 2.674, 7.752], [9.104, 2.437, 11.986], [6.013, 2.256, 8.585], [0.197, 2.696, 12.413], [3.163, 4.462, 6.991], [10.292, 2.546, 9.429], [1.582, 5.249, 11.735], [6.23, 9.891, 11.19], [3.552, 1.296, 5.67], [1.809, 5.321, 6.688], [1.472, 0.468, 12.092], [9.44, 5.14, 6.238], [1.423, 5.681, 8.241], [2.34, 0.419, 6.304], [0.838, 5.839, 13.044], [8.935, 7.883, 5.569], [7.305, 10.165, 7.155], [1.705, 9.496, 9.998], [8.572, 0.94, 12.12], [4.047, 4.688, 8.383], [1.264, 8.144, 6.069], [5.156, 1.198, 7.688], [0.493, 4.634, 5.968], [6.205, 7.896, 9.511], [5.292, 0.734, 11.022], [9.067, 3.016, 10.419], [9.471, 5.82, 7.715], [0.996, 1.225, 5.898], [10.416, 8.448, 5.165], [10.459, 4.899, 14.065], [2.024, 6.709, 5.822], [6.22, 2.295, 5.56], [6.49, 9.203, 6.107], [7.465, 2.416, 7.876], [5.609, 8.139, 6.963], [10.206, 7.072, 9.9], [2.268, 9.375, 5.781], [0.08, 1.023, 9.924], [5.518, 10.246, 5.372], [4.21, 5.275, 22.533], [5.875, 3.558, 17.203], [6.695, 10.524, 20.765], [8.169, 3.524, 22.152], [9.704, 6.789, 18.294], [2.805, 1.937, 18.394], [5.424, 2.046, 15.039], [1.445, 3.521, 20.766], [4.212, 8.773, 22.53], [6.692, 3.525, 20.77], [9.417, 3.533, 20.565], [4.213, 1.774, 22.53], [2.913, 8.937, 18.499], [5.58, 5.275, 21.06], [4.17, 10.526, 20.573], [10.332, 1.222, 14.481], [10.318, 8.704, 18.92], [1.445, 7.021, 20.769], [1.77, 1.769, 22.58], [9.465, 1.776, 22.518], [6.968, 9.93, 15.243], [0.331, 5.272, 21.052], [0.234, 6.42, 16.543], [7.024, 8.776, 22.581], [1.769, 5.269, 22.582], [4.871, 7.098, 13.042], [0.363, 5.177, 18.934], [7.753, 0.173, 17.844], [4.103, 2.87, 13.827], [0.334, 8.77, 21.049], [4.166, 7.026, 20.574], [5.134, 5.38, 18.842], [8.083, 5.681, 18.494], [3.242, 4.362, 14.735], [6.365, 1.611, 16.81], [2.394, 1.879, 14.055], [6.69, 5.441, 17.207], [0.335, 1.77, 21.049], [7.025, 1.773, 22.58], [0.083, 1.687, 18.909], [5.492, 8.906, 18.918], [6.739, 9.047, 16.962], [4.268, 3.487, 18.483], [1.77, 8.772, 22.58], [8.013, 2.039, 15.733], [6.694, 7.024, 20.77], [1.447, 10.522, 20.764], [2.1, 5.628, 15.836], [5.342, 4.316, 12.724], [5.796, 7.251, 17.051], [9.463, 5.277, 22.526], [1.026, 3.376, 18.2], [9.465, 8.773, 22.521], [8.171, 7.022, 22.153], [4.165, 3.53, 20.575], [9.417, 7.025, 20.564], [7.023, 5.274, 22.583], [2.915, 3.52, 22.159], [8.171, 10.523, 22.15], [5.582, 1.774, 21.058], [9.42, 10.525, 20.564], [2.917, 10.52, 22.156], [8.446, 7.852, 16.865], [9.248, 3.473, 15.072], [5.398, 1.738, 18.88], [4.169, 7.372, 18.38], [2.917, 7.02, 22.159], [5.583, 8.775, 21.058], [3.861, 10.627, 18.526], [0.248, 3.401, 16.448], [2.688, 4.363, 17.579], [9.602, 10.505, 18.496], [9.758, 9.002, 14.473], [8.202, 4.995, 15.79], [1.732, 6.666, 14.081], [3.206, 6.86, 16.733], [10.12, 6.836, 12.524], [9.281, 6.832, 14.973], [0.285, 10.305, 16.799], [5.602, 5.523, 15.224], [5.08, 10.518, 16.939], [1.903, 9.78, 14.631], [7.462, 6.223, 13.4], [5.805, 5.801, 13.55], [0.354, 10.196, 15.059], [7.104, 0.992, 13.746]]}, "run_times": ["melt and quench of 2 cells with the learned potential PET-MAD, 64 runs (158 atoms): 2,080 to 5,128 s each on 4 vCPUs (AMD EPYC, Intel Xeon).", "r²SCAN relaxation, 128 runs (158 atoms): 125 to 677 s each on 16 vCPUs (AMD EPYC, Intel Xeon).", "HSE06 single point, 3 runs (158 atoms): 720 to 1,061 s each on 16 vCPUs (AMD EPYC)."]}